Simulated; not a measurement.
{"formula": "SrVF5", "space_group": "P2_1/c", "property": "effective masses", "method": {"name": "r²SCAN+U without spin–orbit coupling or phonons, as the bare bands' conductivity masses, averaged over each edge's carriers at 300 K", "program": "The DFT code and BoltzTraP2 26.3.1"}, "notes": ["A carrier's mass is the harmonic mean over directions.", "The distance to the next band is the least at one k-point, among the states within 0.1 eV of the edge.", "The moments are held in their order, which a real crystal may have lost at 300 K. Another order, even of nearly the same energy, can halve or double a heavy mass.", "Values are capped at 50 mₑ. A heavier mass is only rough, and the interpolation's noise can make it far too light.", "These masses can depend strongly on the U, and with the same U two codes differed by a quarter in one of our tests. Real carriers in such a crystal may hop as small polarons, which are left out.", "Coordinates of k are in the reciprocal axes of the conventional cell.", "The remaining notes are on the crystal's structure and ground state.", "In our tests on five chlorides and bromides, the gap in r²SCAN with a U was up to 1.5 eV too narrow. We have tested no fluoride, whose gap may be several eV too narrow.", "r²SCAN+U can choose the wrong magnetic order, or give one to a crystal that really has none."], "caution": "Some of these results are doubtful; see the notes after them.", "structure": {"cell": {"a": 7.061, "b": 7.251, "c": 14.702, "beta": 94.73}, "sites": [["Sr", "4e", 0.001, 0.1576, 0.138], ["Sr", "4e", 0.3087, 0.1612, 0.4156], ["V", "4e", 0.1897, 0.6846, 0.1256], ["V", "4e", 0.4934, 0.6193, 0.3369], ["F", "4e", -0.0048, 0.0099, 0.6069], ["F", "4e", 0.0284, 0.6876, 0.7059], ["F", "4e", 0.0454, 0.6742, 0.5349], ["F", "4e", 0.3032, 0.5049, 0.4059], ["F", "4e", 0.3021, 0.5538, 0.2305], ["F", "4e", 0.3135, 0.1603, 0.2438], ["F", "4e", 0.3115, 0.1946, 0.0683], ["F", "4e", 0.3477, 0.5782, 0.0417], ["F", "4e", 0.3557, 0.6623, 0.8495], ["F", "4e", 0.4029, 0.6351, 0.6485]], "relaxed_in": "r²SCAN+U (U = 1 eV on V)", "starting_structure": "a measured one from the Crystallography Open Database"}, "values": {"electron_mass_mₑ": "over 50", "electron_masses_by_direction_mₑ": {"along c": "over 50", "normal to the bc plane": "over 50", "along b": "over 50"}, "electron_density_of_states_mass_mₑ": 28, "effective_density_of_conduction_states_at_300_K_per_cm3": 3.7e+21, "conduction_bottom_at": "zone-boundary point k = (0, 0.5, 0)", "distance_to_the_next_conduction_band_of_its_spin_eV": 0.0, "hole_mass_mₑ": "over 50", "hole_masses_by_direction_mₑ": {"along a": "over 50", "normal to the ab plane": "over 50", "along b": "over 50"}, "hole_density_of_states_mass_mₑ": 22, "effective_density_of_valence_states_at_300_K_per_cm3": 2.6e+21, "valence_top_at": "zone-boundary point k = (0.5, 0.5, 0)", "distance_to_the_next_valence_band_of_its_spin_eV": 0.0}, "ground_state": {"method": "r²SCAN+U", "program": "dft", "energy_above_hull_meV_per_atom": 0, "magnetic_order": "antiferromagnetic", "kind_of_order_is_decided_in_this_method": false}, "notes_on_the_results": {"notes": ["The conduction band comes within 0.02 eV of its bottom at the zone-boundary point k = (0.5, 0.5, 0) too.", "Electrons, whose edge lies at the zone-boundary point k = (0, 0.5, 0): 130 mₑ along c, 3400 normal to the bc plane and 5800 along b, with a harmonic mean of 360. Their band comes within 0.02 eV of that edge at the zone-boundary point k = (0.5, 0.5, 0), where the gap counts as direct. Their density-of-states mass, with all bands and valleys, is 27.9 mₑ. At the edge's own wavevector, the next band of its spin lies 0.02 eV higher. Among the states within 0.1 eV of the edge, that vertical distance falls to zero.", "Holes, whose edge lies at the zone-boundary point k = (0.5, 0.5, 0): 59 mₑ along a, 94 normal to the ab plane and 1800 along b, with a harmonic mean of 110. Their density-of-states mass, with all bands and valleys, is 21.9 mₑ. At the edge's own wavevector, the next band of its spin lies 0.02 eV lower. Among the states within 0.1 eV of the edge, that vertical distance falls to zero.", "The gap of these bands, 1.82 eV, is well under HSE06's, 3.59, but HSE06 can overstate the gaps of such compounds, so either may be the nearer.", "The interpolation failed our checks on a uniform k-mesh of 72 points, so these masses are from one of 576, with any finer points near the band edges.", "The remaining notes are on the crystal's structure and ground state.", "The magnetic order is undecided, since the lowest states are too close to rank with confidence.", "The gap depends on the order: in r²SCAN+U and on the same k-points, another state, with a net moment of 1.0 μB per formula unit, has a gap that is 0.06 eV narrower."], "on_the_method": {"known_error": "We have no test on magnets or on bands as narrow as its electrons' and holes', whose masses depend strongly on the functional and the U, and whose real carriers often hop as small polarons."}}, "run_times": {"this_property": ["r²SCAN+U single point with band energies, 14 runs (56 atoms, 60 k-points, spin-polarised): from 1.7 min (bands at 1 k-point) to 14 min (bands at 320 k-points) on 16 vCPUs, summing to 98 min.", "BoltzTraP2, band interpolation and Boltzmann transport, 3 runs (56 atoms, 24 bands): from 4 s (26 irreducible k-points) to 7 s (223 irreducible k-points) on 4 vCPUs (AMD EPYC), summing to 16 s.", "Together these used 26 vCPU-hours."]}}